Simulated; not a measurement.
{"formula": "YRuSi", "space_group": "Pnma", "property": "surface energy and work function", "of": {"face": "(1 0 0)", "termination": "Y, with Ru at 0.97 Å beneath it as cut"}, "method": {"name": "r²SCAN on a slab", "program": "dft", "known_error": "In our r²SCAN tests, work functions were 0.2 eV too low on average and up to 0.7 (37 faces of 16 crystals), and five elements' mean surface energies within 21% of measurement; compounds' are untested."}, "notes": ["The surface stress is rough: in our test on one face of a metal, it went from 0.8 to 1.9 N/m with the mesh and the thickness.", "The cut parts a slightly buckled plane of atoms, and a face that ends in the whole plane can have very different values.", "The cut breaks 19.6 Y–Ru (2.93 to 3.43 Å), 19.6 Y–Si (2.99 to 3.05 Å), 13.1 Y–Y (3.43 to 3.61 Å), 6.5 Ru–Ru (3.18 Å) and 6.5 Ru–Si (2.44 Å) bonds per nm², for the two new faces together.", "The slab is bare and stoichiometric. A learned potential (PET-OMat) chose its cut and starting positions, from which r²SCAN relaxed it. A reconstruction may have been missed, and no other thickness was tried.", "The remaining notes are on the crystal's structure and ground state.", "A real form can lie above another if it is made at high pressure or temperature. DFT can also misrank two forms, as r²SCAN puts rutile above anatase, and hcp Co above bcc."], "caution": "The crystal's structure or ground state is in some doubt; see the notes after the results.", "structure": {"cell": {"a": 6.997, "b": 4.322, "c": 7.084}, "sites": [["Y", "4c", 0.0138, 0.25, 0.1871], ["Ru", "4c", 0.3477, 0.25, 0.9329], ["Si", "4c", 0.1942, 0.25, 0.6054]], "relaxed_in": "r²SCAN", "starting_structure": "a calculated one from the Materials Project", "slab": {"atoms": 24, "thickness_A": 14.0, "surface_cell": {"a": 4.32, "b": 7.08, "gamma": 90.0}}}, "values": {"surface_energy_J_per_m2": 1.85, "work_function_eV": 2.6, "tensile_surface_stress_averaged_over_directions_N_per_m": 2.4, "outer_atoms_move_out_from_slab_middle_A": {"Y": -0.17}}, "ground_state": {"method": "r²SCAN", "program": "dft", "energy_above_hull_meV_per_atom": 20, "magnetic_order": "none"}, "notes_on_the_results": {"notes": ["Another cut of this face gives 1.87 J/m².", "The remaining notes are on the crystal's structure and ground state.", "The crystal lies 20 meV per atom above another structure of this formula, one built by analogy with a form of GdRuSi, in space group P4/nmm."]}, "run_times": {"this_property": ["The learned potential PET-OMat, first guess at the structure, which DFT may not use (12 atoms): 10 s on 4 vCPUs (Intel Xeon).", "The learned potential PET-OMat, screening and relaxations of candidate slabs, 3 runs (at most 112 atoms): from 42 s (1 face) to 3.0 min (14 faces) on 16 vCPUs (AMD EPYC), summing to 4.4 min.", "r²SCAN relaxation in a fixed cell, 4 runs (cell with vacuum): from 35 s (24 atoms, 54 k-points, 7 steps) to 61 s (36 atoms, 36 k-points, 6 steps) on 16 vCPUs (AMD EPYC), summing to 3.5 min.", "r²SCAN single point, 7 runs: from 18 s (12 atoms, 1,040 k-points) to 46 s (24 atoms, 104 k-points, cell with vacuum) on 16 vCPUs (AMD EPYC), summing to 3.9 min.", "Together these used 3.2 vCPU-hours.", "These runs were for 4 cuts of its faces together."]}}